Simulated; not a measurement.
{"formula": "Y2Ti2O7", "space_group": "Fd-3m", "property": "surface energy and band edges", "of": {"face": "(1 1 0)", "termination": "half a plane of YTi, with 2 O at 0.32 Å beneath it as cut"}, "method": {"name": "r²SCAN on a slab, with HSE06 for the band edges that are marked so", "program": "dft", "known_error": "In our tests on ten faces, ionisation energies were on average 0.4 eV off in HSE06 and 0.8 in r²SCAN, and up to 1.1 and 1.7 too low (MgO), and seven faces' affinities 0.3 and 0.4 eV off on average, and up to 0.9 and 1.2; the surface energy is untested."}, "notes": ["The band edges are the crystal's own, and leave out the face's states in the gap.", "The cut leaves half of one plane on each side, and a face that ends in a whole plane can have very different values.", "The cut breaks 22.2 Y–O (2.19 to 2.48 Å) and 8.3 Ti–O (1.96 Å) bonds per nm², for the two new faces together.", "The slab is bare and stoichiometric. A learned potential (PET-OMat) chose its cut and starting positions, from which r²SCAN relaxed it, with its middle held. A reconstruction may have been missed.", "The remaining notes are on the crystal's structure and ground state.", "A real form can lie above another if it is made at high pressure or temperature. DFT can also misrank two forms, as r²SCAN puts rutile above anatase, and hcp Co above bcc.", "In a wide-gap oxide of Ti, V, Nb, Ta, Mo or W, the gap in r²SCAN is typically 0 to 15% below the measured edge of absorption, by our tests."], "caution": "Some of these results are doubtful; see the notes after them.", "structure": {"origin_choice": 2, "cell": {"a": 10.095}, "sites": [["Y", "16c", 0, 0, 0], ["Ti", "16d", 0.5, 0.5, 0.5], ["O", "8a", 0.125, 0.125, 0.125], ["O", "48f", 0.4204, 0.125, 0.125]], "relaxed_in": "r²SCAN", "starting_structure": "a measured one from the Crystallography Open Database", "slab": {"atoms": 110, "thickness_A": 17.8, "surface_cell": {"a": 7.14, "b": 10.09, "gamma": 90.0}}}, "values": {"surface_energy_J_per_m2": 1.09, "ionisation_energy_eV": 6.31, "electron_affinity_eV": 3.02, "ionisation_energy_hse06_eV": 7.02, "electron_affinity_hse06_eV": 2.53, "gap_at_face_eV": 3.07, "filled_surface_states_above_valence_top_eV": 0.21, "tensile_surface_stress_averaged_over_directions_N_per_m": 1.6, "outer_atoms_move_out_from_slab_middle_A": {"Ti": -0.14, "Y": -0.11}}, "ground_state": {"method": "r²SCAN", "program": "dft", "energy_above_hull_meV_per_atom": 9, "magnetic_order": "none"}, "notes_on_the_results": {"notes": ["Relaxing forms new Ti–O bonds of 2.08 Å in place of severed ones.", "It moves O atoms by up to 2.6 Å, so the values are of a face that has rearranged, and may no longer end as it was cut.", "The surface energy isn't converged with thickness: a thinner slab gives 1.3 J/m².", "The gap at the face isn't converged with thickness: a thinner slab's is at most 2.77 eV.", "The surface stress isn't converged with thickness: a thinner slab gives 1.9 N/m.", "Another cut of this face, which the learned potential puts about as low or lower, wasn't calculated to the end or failed a check.", "The remaining notes are on the crystal's structure and ground state.", "The crystal lies 9 meV per atom above another structure of this formula, one built by analogy with a form of Nd₂Ti₂O₇, in space group P2_1."]}, "run_times": {"this_property": ["The learned potential PET-OMat, first guess at the structure, which DFT may not use (22 atoms): 8 s on 4 vCPUs (Intel Xeon).", "The learned potential PET-OMat, screening and relaxations of candidate slabs, 6 runs: from 1.9 min (at most 128 atoms, 1 face) to 11 min (at most 200 atoms, 1 face) on 16 vCPUs (AMD EPYC), summing to 28 min.", "r²SCAN single point, 16 runs: from 14 s (22 atoms, 99 k-points) to 20 min (110 atoms, 48 k-points, cell with vacuum) on 16 vCPUs (AMD EPYC), summing to 71 min.", "r²SCAN single point, 6 runs: from 8 s (22 atoms, 45 k-points) to 86 s (66 atoms, 4 k-points, cell with vacuum) on 4 vCPUs (AMD EPYC), summing to 3.5 min.", "r²SCAN single point, 3 runs (cell with vacuum): from 15 min (132 atoms, 40 k-points) to 64 min (176 atoms, 32 k-points) on 32 vCPUs (AMD EPYC), summing to 2.0 h.", "r²SCAN relaxation in a fixed cell, 4 runs (cell with vacuum): from 4.1 min (66 atoms, 9 k-points, 9 steps) to 27 min (110 atoms, 6 k-points, 13 steps) on 16 vCPUs (AMD EPYC), summing to 49 min.", "r²SCAN single point with band energies, 2 runs (cell with vacuum): 4.2 min (88 atoms, 9 k-points, bands at 16 k-points) and 8.5 min (110 atoms, 6 k-points, bands at 14 k-points) on 16 vCPUs (AMD EPYC).", "r²SCAN single point with band energies (22 atoms, 3×3×3 k-mesh, bands at 1 k-point): 6 s on 4 vCPUs (AMD EPYC).", "HSE06 single point with band energies (22 atoms, 3×3×3 k-mesh, bands at 3 k-points): 31 s on 16 vCPUs (AMD EPYC).", "HSE06 single point, 2 runs (66 atoms, 4 k-points, cell with vacuum): 13 to 24 min each on 16 vCPUs (AMD EPYC).", "Together these used 117 vCPU-hours.", "These runs were for 7 cuts of its faces together."]}}